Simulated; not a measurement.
{"formula": "Ca3SeO6", "space_group": "R-3", "property": "band gap", "method": {"name": "HSE06, without phonons or spin–orbit coupling, but for the values that name the coupling", "program": "dft"}, "notes": ["Coordinates of k are in the reciprocal axes of the conventional cell."], "structure": {"cell": {"a": 9.181, "c": 10.778}, "sites": [["Ca", "18f", 0.0391, 0.2689, 0.2072], ["Se", "3a", 0, 0, 0], ["Se", "3b", 0, 0, 0.5], ["O", "18f", 0.026, 0.1716, 0.9016], ["O", "18f", 0.0264, 0.1768, 0.4063]], "relaxed_in": "r²SCAN", "starting_structure": "a calculated one from the Alexandria database"}, "values": {"band_gap_eV": 4.23, "gap_type": "indirect", "valence_top_at": "zone-boundary point k = (0.5, 0.5, 0)", "conduction_bottom_at": "Γ", "least_direct_gap_eV": 4.5, "least_direct_gap_at": "Γ", "band_gap_with_spin_orbit_eV": 4.23}, "ground_state": {"method": "r²SCAN", "program": "dft", "energy_above_hull_meV_per_atom": 28, "band_gap_eV": 2.99, "magnetic_order": "none"}, "notes_on_the_results": {"notes": ["Spin–orbit coupling doesn't change the gap in r²SCAN on this structure, and so is taken not to change HSE06's.", "The remaining notes are on the crystal's structure and ground state.", "Another structure of this formula, one built by analogy with a form of Ca₃TeO₆, in space group P2_1/c, lies 18 meV per atom below the crystal."], "on_the_method": {"known_error": "In our tests on crystals other than halides to which it gave 4 to 6 eV, HSE06 missed 14 measured band gaps by 0.4 eV on average, nearly always too narrow, and 28 edges of absorption by as much, either way."}}, "run_times": {"this_property": ["HSE06 single point with band energies (20 atoms, 54 k-points, bands at 2 k-points): 40 s on 16 vCPUs (AMD EPYC).", "r²SCAN+SOC single point with band energies (20 atoms, 54 k-points, with a search for the band edges over many further k-points): 14 s on 16 vCPUs (AMD EPYC).", "Together these used 14 vCPU-minutes.", "Of these, the runs added for a study of the band edges with spin–orbit coupling (methods run: r²SCAN+SOC) used 3.7 vCPU-minutes.", "A calculation may also rest on runs that weren't added for it."]}}